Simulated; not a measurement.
{"formula": "NiAuTe4", "space_group": "P2/m", "property": "band gap", "method": {"name": "HSE06, without phonons or spin–orbit coupling", "program": "dft", "known_error": "In our tests HSE06 left no gap in two magnets that are measured to have one of about 1 eV or more."}, "notes": ["The calculation keeps the crystal's symmetry, so it could miss a gap that needs orbitals or charges to order, or atoms to pair."], "caution": "Some of these results are doubtful; see the notes after them.", "values": {"band_gap_eV": 0.0, "sizes_of_the_largest_moments_within_atomic_spheres_μB": {"Ni": 1.04}}, "structure": {"cell": {"a": 5.19, "b": 3.99, "c": 7.213, "beta": 89.47}, "sites": [["Ni", "1a", 0, 0, 0], ["Au", "1f", 0, 0.5, 0.5], ["Te", "2m", 0.2468, 0, 0.6843], ["Te", "2n", 0.2807, 0.5, 0.126]], "relaxed_in": "r²SCAN+rVV10", "starting_structure": "a calculated one, made by putting other elements into a structure from the Materials Project or the Crystallography Open Database and relaxing it with the learned potential PET-OMat"}, "ground_state": {"method": "r²SCAN+rVV10", "program": "dft", "energy_above_hull_meV_per_atom": 25, "band_gap_eV": 0.0, "band_gap_with_spin_orbit_eV": 0.0, "magnetic_order": "ferromagnetic", "kind_of_order_is_decided_in_this_method": false}, "notes_on_the_results": {"notes": ["Neither spin has a gap at the Fermi level in HSE06.", "HSE06's run for the gap ends with other moments than the ground state's: the net moment per formula unit goes from 0.38 to 1.14 μB.", "The remaining notes are on the crystal's structure and ground state.", "The magnetic order is undecided, since the lowest states are too close to rank with confidence. DFT often gives a metal weak moments that the real one lacks, so this one's may not be real."]}, "run_times": {"this_property": ["HSE06 single point with band energies (6 atoms, 96 k-points, bands at 11 k-points, spin-polarised): 52 s on 16 vCPUs (AMD EPYC).", "PBEsol+U single point (6 atoms, 18 k-points, spin-polarised): 6 s on 4 vCPUs (Intel Xeon).", "HSE06 single point (6 atoms, 96 k-points, spin-polarised): 31 s on 16 vCPUs (AMD EPYC).", "Together these used 23 vCPU-minutes."]}}